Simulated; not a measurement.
{"material": "amorphous Ti₈₉Nb₁₁ oxide", "nominal_atomic_percent": {"Nb": 3.6, "O": 67.27, "Ti": 29.13}, "how_its_cells_were_made": "The learned potential PET-MAD-S 1.6 cooled 6 melts of about 100 atoms (starting temperature 2700 to 3100 K) at 60 to 68 K/ps, with its pressure corrected to DFT's, to 45% of their starting temperature, and then to 300 K in a few ps. VASP, in r²SCAN+rVV10 without spin, then relaxed each glass's atoms and volume at 0 K. Springs kept the hot anions from pairing. So fast a quench leaves more disorder than a real glass has, and the composition may really crystallise or unmix.", "cell": "Number 4 of 6. One cell's values scatter about the glass's.", "atoms_in_the_cell": {"Nb": 2, "O": 65, "Ti": 30}, "structure": {"method": "A learned potential's quench, last relaxed in r²SCAN+rVV10 by our DFT code.", "cubic_cell_side_angstrom": 10.371, "positions_angstrom": {"Nb": [[4.46, 7.48, 3.59], [8.92, 6.81, 0.02]], "O": [[3.79, 9.05, 7.85], [6.14, 6.75, 3.77], [7.97, 2.55, 7.43], [8.88, 6.34, 3.83], [9.5, 0.75, 8.98], [8.59, 9.2, 7.15], [2.3, 1.01, 1.05], [6.6, 0.26, 6.64], [4.4, 5.11, 5.26], [1.62, 2.45, 5.76], [1.83, 4.83, 8.42], [7.23, 6.71, 6.41], [1.25, 6.12, 3.31], [7.57, 6.02, 9.33], [8.71, 8.55, 9.9], [8.6, 4.35, 2.27], [6.65, 2.65, 2.49], [9.92, 7.17, 6.07], [10.24, 0.26, 0.96], [5.03, 1.15, 1.14], [7.13, 4.58, 4.76], [3.94, 3.37, 7.09], [6.3, 0.47, 3.76], [5.17, 2.36, 4.96], [0.88, 3.28, 2.88], [3.78, 3.34, 2.46], [1.66, 5.46, 6.01], [2.26, 4.71, 0.96], [1.09, 0.85, 3.6], [2.21, 6.96, 10.37], [4.19, 9.18, 10.28], [2.3, 8.85, 2.09], [4.23, 6.39, 7.51], [9.62, 0.81, 5.96], [1.82, 1.5, 8.31], [10.3, 6.32, 9.13], [1.83, 7.6, 7.61], [6.09, 4.86, 1.59], [0.94, 2.87, 0.05], [6.83, 0.23, 9.56], [6.19, 8.24, 8.16], [6.31, 4.63, 7.51], [8.25, 1.68, 0.96], [4.08, 3.43, 10.26], [8.96, 1.74, 3.75], [9.07, 4.03, 9.95], [6.69, 3.22, 9.74], [1.47, 9.56, 9.56], [3.81, 0.65, 3.31], [10.19, 9.1, 3.82], [4.93, 6.09, 9.94], [8.03, 9.69, 1.97], [7.87, 6.93, 1.7], [9.84, 4.18, 4.79], [10.27, 8.08, 1.7], [5.33, 8.81, 5.35], [1.16, 9.53, 6.16], [4.93, 8.84, 2.48], [4.57, 1.12, 8.54], [3.54, 0.34, 5.99], [9.24, 4.95, 7.23], [0.02, 5.74, 1.13], [3.71, 6.38, 2.25], [3.02, 7.83, 4.8], [8.01, 8.72, 4.69]], "Ti": [[7.72, 1.08, 2.77], [4.31, 5.08, 0.88], [3.15, 5.05, 6.9], [6.98, 8.49, 6.3], [9.84, 9.1, 5.7], [7.19, 5.48, 2.92], [0.28, 2.16, 4.51], [8.47, 10.33, 0.03], [8.48, 0.78, 7.32], [2.8, 8.86, 6.27], [1.52, 6.99, 1.74], [0.9, 4.73, 10.0], [10.27, 4.94, 3.18], [3.81, 10.14, 1.7], [2.86, 1.84, 6.9], [7.79, 3.41, 0.89], [0.59, 6.22, 7.29], [7.97, 4.07, 8.38], [0.96, 0.96, 9.82], [8.68, 8.23, 2.98], [5.2, 2.11, 9.91], [8.59, 5.58, 5.59], [2.14, 2.9, 1.6], [5.23, 9.72, 8.9], [5.36, 0.32, 5.32], [0.78, 9.89, 2.35], [2.62, 8.31, 9.23], [5.86, 6.38, 8.33], [5.6, 3.99, 5.8], [4.96, 2.1, 3.04]]}}, "density": {"method": "The volume that VASP's r²SCAN+rVV10 gave after the learned potential's quench.", "known_error": "It was 4% from the measured density (root mean square) in 45 oxide glasses and dense films.", "g_per_cm3": 3.96}, "thermal_conductivity": {"method": "Calculated by the harmonic theory of Allen and Feldman, in r²SCAN+rVV10 without spin, by our plane-wave PAW DFT code. That relaxed the cell's atoms again at its volume, to 0.003 eV/Å, and found its force constants by perturbation theory, at 500 eV and Γ. They were interpolated to 4×4×4 wavevectors, with the long-ranged forces of the Born charges. A mode's diffusivity sums its couplings to the others by the heat flux, and we gave that sum's delta function a Gaussian's standard deviation of 1.3 meV, which is four spacings of the lower half of the modes. The modes have Bose–Einstein statistics, and the structure is frozen at every temperature. Anharmonicity, the long free paths of sound waves, any electrons' heat and a film's interfaces are left out.", "known_error": "It usually reads low, and it failed its check on films. For about 55 bulk oxide glasses at room temperature, it gave a median 0.8 of the measured value, and 0.65 to 1.1 for eight in ten. About a quarter of those were measured as diffusivities, which we multiplied by our own heat capacities. For 19 oxide and nitride films the median was 0.8 too, but that range was 0.5 to 1.6, and it predicted the changes between one laboratory's films no better than assuming none. In–Zn and In–Ga–Zn oxides read 0.45 to 0.75, and no oxide of Hf or Zr could be checked. Other temperatures are nearly unchecked, and the cold values can be much lower still, as Si₃N₄'s was at 100 K.", "at_300_k_w_per_m_k": 1.16, "along_x_y_and_z_at_300_k_w_per_m_k": [1.19, 1.17, 1.14], "by_temperature_w_per_m_k": {"100 K": 0.523, "150 K": 0.766, "200 K": 0.943, "250 K": 1.07, "300 K": 1.16, "400 K": 1.28, "500 K": 1.35, "600 K": 1.39}}, "dielectric_response": {"method": "Perturbation theory in r²SCAN+rVV10 by our DFT code, on a shifted 2×2×2 mesh, with the ions' part from the harmonic modes at Γ. One soft mode can dominate that part in a cell.", "known_error": "These weren't themselves checked against measurements. In 356 oxide cells both constants were a median 2% above those of a method in VASP, whose static constant erred by about 25% against measured oxides. That one was 1.6 to 1.8 times too high for five of nine films with much La or Zr, and only 0.4 to 0.6 of the four highest measured constants, those of Nb₂O₅, SrTa₂O₆, LaLuO₃ and a bismuth borate.", "electronic_dielectric_constant": 5.6, "static_dielectric_constant": 41.7, "mean_born_charges_e": {"Nb": 6.58, "O": -2.71, "Ti": 5.44}}, "run_times": ["r²SCAN+rVV10 relaxation, perturbation theory with a field and Allen–Feldman sums in our DFT code (97 atoms): 459 s on 16 vCPUs (AMD EPYC)."]}